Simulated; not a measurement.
{"material": "amorphous Hf₅₃Zr₄₇ oxynitride with 25% N", "family": "amorphous high-κ oxides", "design": {"base": "Hf", "second": "Zr", "second_percent": 47, "third": null, "third_percent": 0, "fourth": null, "fourth_percent": 0, "nitrogen": 25}, "nominal_atomic_percent": {"Hf": 19.08, "N": 16.0, "O": 48.0, "Zr": 16.92}, "method": "One cell of this glass, which learned potentials quenched from the melt and DFT then relaxed. One cell's values scatter about the glass's. Springs kept the hot anions from pairing. So fast a quench leaves more disorder than a real glass has, and the composition may really crystallise or unmix. VASP then calculated the cells in r²SCAN+rVV10 at one k-point, without spin. A cell counts as relaxed if no force is over 0.15 eV/Å. A learned potential proposes how the ions follow a strain or a field, and directions in which it slides are pinned. That can leave one cell's modulus a fifth too high. The moduli are Voigt's averages, an upper bound. Neighbours are counted within 1.32 times the cation's usual distance to its three nearest anions, and their means are over the cations. The mean bond length averages each kind of bond's median. The formation energy is from the elements' crystals and molecules, whose runs had their own cutoff and k-meshes, with no correction. The electrons' responses are plain r²SCAN's. The spectrum is of independent electrons on a finer mesh, with the empty bands raised by HSE06's shift. Tauc's line is fitted where α is 30,000 to 200,000 per cm, and no gap is given where it ends well below the cells' lowest transitions. The index is at 633 nm, from ε∞ in a finite field, with that spectrum's dispersion.", "check_against_measurements": {"summary": "Against measurements on dense films and bulk glasses of oxides and oxynitrides, this method's mean error, and its root-mean-square error in a change, were: density 1% low and 5% (45 cases); Young's modulus 18% low and 21% (29 cases); index 1% high and 3% (34 cases); dielectric constant κ 3% low and 37% (76 cases); Tauc gap 13% low and 23% (31 cases, and 1 with no value). Over amorphous materials of all sorts, they were 1% high and 2% for 50 bond lengths, and 1% high and 13% for 53 coordination numbers. No formation energy or thermal conductivity was compared.", "properties": {"density": {"bar": "met", "least_change_taken_as_resolved": "12%"}, "Young's modulus": {"bar": "missed, with an error in a change of 21% (23% among films), against a bar of 11% and 64% for predicting no change", "least_change_taken_as_resolved": "26%"}, "refractive index": {"bar": "missed, with an error in a change of 4.1% among films, against a bar of 3.5% and 19% for predicting no change", "least_change_taken_as_resolved": "7%"}, "dielectric constant κ": {"bar": "missed, with an error in a change of 37% (45% among films), against a bar of 15% and 90% for predicting no change", "least_change_taken_as_resolved": "57%"}, "Tauc gap": {"bar": "missed, with an error in a change of 23%, against a bar of 9% and 39% for predicting no change", "least_change_taken_as_resolved": "26%"}, "mean bond length": {"bar": "missed, with an error in a change of 2.7% among films, against a bar of 2% and 22% for predicting no change", "least_change_taken_as_resolved": "4%"}, "mean coordination number": {"bar": "missed, with an error in a change of 13% (15% among films), against a bar of 10% and 69% for predicting no change", "least_change_taken_as_resolved": "17%"}}}, "known_limit": "In the comparison with measurements, five of nine films with much La or Zr had a calculated κ of 1.6 to 1.8 times the measured one, though two of LaLuO₃ had a third too little. So a rise in κ that comes from adding either may not be real.", "atoms_in_the_cell": {"Hf": 19, "N": 16, "O": 48, "Zr": 17}, "density_g_per_cm3": 7.616, "youngs_modulus_gpa": 139.071, "mean_coordination": 6.0, "mean_bond_length_angstrom": 2.125, "formation_energy_ev_per_atom": -3.139, "static_dielectric_constant": 23.296, "refractive_index": 2.329, "tauc_gap_ev": 3.594, "bulk_modulus_gpa": 122.595, "shear_modulus_gpa": 53.043, "electronic_dielectric_constant": 5.147, "hse06_gap_between_levels_at_gamma_ev": 3.612, "failures": [], "structure_from_the_learned_potential": {"cubic_cell_side_angstrom": 10.936, "positions_angstrom": {"Hf": [[8.116, 7.839, 7.035], [0.376, 2.619, 0.438], [4.273, 6.209, 10.198], [9.843, 7.082, 4.438], [3.724, 1.912, 6.072], [10.822, 6.401, 8.085], [7.518, 6.327, 9.711], [7.79, 1.098, 1.188], [2.096, 2.219, 3.413], [1.245, 0.728, 9.034], [6.924, 2.408, 4.277], [9.949, 3.361, 3.359], [2.899, 8.711, 8.095], [3.248, 0.273, 0.401], [10.811, 10.739, 1.491], [6.044, 9.438, 10.186], [2.028, 5.254, 5.227], [8.838, 9.929, 9.528], [4.9, 10.812, 3.388]], "N": [[3.988, 5.967, 5.712], [9.353, 7.798, 2.456], [7.739, 5.519, 0.731], [7.023, 0.433, 8.89], [1.272, 9.324, 2.057], [8.425, 10.046, 7.182], [7.626, 10.183, 0.317], [6.248, 4.265, 5.476], [0.773, 2.794, 9.429], [4.598, 5.496, 1.4], [9.485, 6.189, 6.348], [1.269, 0.771, 0.236], [1.253, 4.904, 7.21], [7.117, 5.958, 7.708], [0.741, 3.589, 4.6], [7.63, 8.304, 9.154]], "O": [[10.453, 9.421, 10.805], [7.071, 3.022, 7.912], [10.234, 0.373, 8.685], [5.86, 3.532, 2.846], [4.765, 9.516, 8.522], [4.664, 9.791, 0.793], [5.495, 6.827, 3.648], [6.129, 9.085, 2.772], [10.244, 1.1, 6.18], [2.856, 8.514, 6.024], [3.118, 7.425, 0.619], [5.011, 1.6, 4.554], [9.15, 10.846, 2.62], [3.802, 1.546, 9.947], [8.791, 3.169, 5.044], [3.297, 3.529, 4.712], [6.158, 8.246, 6.536], [10.405, 4.114, 1.471], [9.48, 5.363, 3.442], [1.444, 7.496, 9.017], [1.958, 2.009, 7.315], [8.295, 8.329, 4.917], [6.481, 2.323, 0.117], [2.431, 0.881, 4.858], [3.69, 8.808, 3.404], [10.874, 9.248, 4.882], [9.628, 1.427, 0.418], [4.065, 6.836, 8.334], [0.278, 1.682, 2.663], [4.167, 3.488, 7.688], [9.565, 6.051, 9.572], [9.536, 3.326, 7.555], [5.721, 4.864, 9.795], [0.973, 6.901, 4.486], [1.467, 10.171, 7.571], [8.238, 2.614, 2.605], [2.425, 9.795, 9.929], [2.7, 4.95, 10.249], [2.092, 3.358, 1.587], [5.079, 10.075, 5.246], [10.171, 8.29, 7.773], [4.855, 0.978, 7.389], [7.227, 1.065, 5.887], [5.782, 7.508, 10.873], [2.812, 5.652, 3.309], [6.633, 0.691, 2.881], [3.445, 0.926, 2.325], [0.674, 6.482, 0.874]], "Zr": [[4.681, 7.972, 5.201], [1.252, 8.308, 0.125], [9.571, 6.025, 1.417], [10.503, 10.069, 6.687], [4.835, 4.927, 3.909], [8.133, 4.522, 6.567], [8.1, 9.221, 3.035], [2.288, 3.811, 8.626], [2.375, 5.337, 1.416], [1.677, 8.786, 3.986], [8.45, 1.409, 7.456], [6.211, 10.35, 6.993], [5.224, 5.193, 7.146], [6.225, 4.244, 0.949], [4.833, 7.728, 1.893], [5.705, 2.041, 9.028], [0.215, 2.884, 6.472]]}}, "structure_relaxed_by_dft": {"cubic_cell_side_angstrom": 10.897, "positions_angstrom": {"Hf": [[8.094, 7.782, 7.012], [0.334, 2.64, 0.358], [4.232, 6.163, 10.161], [9.969, 7.137, 4.434], [3.691, 1.788, 6.025], [10.801, 6.384, 8.117], [7.449, 6.283, 9.699], [7.761, 1.107, 1.184], [2.096, 2.237, 3.334], [1.252, 0.675, 8.974], [6.875, 2.404, 4.254], [9.912, 3.389, 3.34], [2.909, 8.663, 8.079], [3.234, 0.365, 0.383], [10.768, 10.746, 1.502], [6.042, 9.438, 10.157], [1.972, 5.279, 5.248], [8.846, 9.843, 9.511], [4.904, 10.745, 3.295]], "N": [[3.946, 5.924, 5.664], [9.395, 7.839, 2.458], [7.673, 5.511, 0.772], [6.954, 0.383, 8.89], [1.352, 9.462, 2.107], [8.351, 10.011, 7.162], [7.666, 10.122, 0.342], [6.225, 4.223, 5.42], [0.736, 2.737, 9.287], [4.542, 5.443, 1.415], [9.486, 6.191, 6.345], [1.253, 0.811, 0.215], [1.244, 4.848, 7.241], [7.081, 5.907, 7.679], [0.728, 3.529, 4.614], [7.593, 8.249, 9.139]], "O": [[10.46, 9.419, 10.789], [7.003, 2.998, 7.888], [10.184, 0.343, 8.652], [5.723, 3.43, 2.835], [4.767, 9.46, 8.494], [4.673, 9.851, 0.807], [5.486, 6.739, 3.622], [6.139, 9.01, 2.759], [10.192, 1.093, 6.182], [2.94, 8.576, 6.034], [3.113, 7.38, 0.628], [4.97, 1.532, 4.519], [9.12, 10.888, 2.638], [3.663, 1.64, 9.819], [8.746, 3.14, 5.007], [3.251, 3.394, 4.733], [6.138, 8.177, 6.506], [10.483, 4.18, 1.469], [9.548, 5.405, 3.444], [1.441, 7.481, 9.02], [1.943, 1.902, 7.206], [8.338, 8.319, 4.924], [6.384, 2.262, 0.119], [2.408, 0.515, 4.619], [3.697, 8.741, 3.368], [10.849, 9.237, 4.866], [9.568, 1.488, 0.387], [4.02, 6.789, 8.301], [0.255, 1.724, 2.635], [4.155, 3.396, 7.572], [9.517, 6.047, 9.593], [9.443, 3.318, 7.565], [5.66, 4.789, 9.786], [1.076, 6.968, 4.654], [1.443, 10.091, 7.516], [8.155, 2.722, 2.527], [2.44, 9.804, 9.883], [2.639, 4.898, 10.22], [2.103, 3.287, 1.56], [5.118, 10.018, 5.163], [10.092, 8.28, 7.826], [4.811, 0.925, 7.364], [7.172, 1.079, 5.88], [5.72, 7.478, 10.799], [2.709, 5.444, 3.304], [6.65, 0.669, 2.874], [3.502, 1.021, 2.268], [0.667, 6.538, 0.888]], "Zr": [[4.687, 7.92, 5.149], [1.301, 8.346, 0.197], [9.535, 6.054, 1.416], [10.419, 10.032, 6.67], [4.733, 4.868, 3.854], [8.131, 4.518, 6.521], [8.105, 9.221, 3.055], [2.331, 3.727, 8.608], [2.29, 5.305, 1.406], [1.839, 9.372, 4.143], [8.385, 1.395, 7.455], [6.18, 10.276, 6.946], [5.201, 5.128, 7.073], [6.189, 4.179, 0.981], [4.847, 7.66, 1.882], [5.651, 2.038, 8.986], [0.199, 2.887, 6.504]]}}, "run_times": ["melt and quench on the learned potential PET-MAD-S 1.6 (with VASP's single points, to correct its pressure), 6 runs (100 atoms): 5,744 to 8,876 s each on 4 vCPUs (AMD EPYC).", "r²SCAN+rVV10 relaxation in VASP, 6 runs (100 atoms): 529 to 1,305 s each on 16 vCPUs (AMD EPYC).", "r²SCAN response to a field in VASP, 4 runs (100 atoms): 1,483 to 2,143 s each on 16 vCPUs (AMD EPYC).", "r²SCAN+rVV10 force constants in VASP, 4 runs (100 atoms): 546 to 637 s each on 16 vCPUs (AMD EPYC, Intel Xeon).", "r²SCAN+rVV10 elastic constants in VASP, 6 runs (100 atoms): 880 to 1,499 s each on 16 vCPUs (AMD EPYC, Intel Xeon).", "HSE06 levels in VASP, 4 runs (100 atoms): 206 to 336 s each on 16 vCPUs (AMD EPYC).", "r²SCAN optical spectrum in VASP, 4 runs (100 atoms): 595 to 975 s each on 16 vCPUs (AMD EPYC)."]}